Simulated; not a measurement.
{"material": "amorphous Zr₅₇Ti₂₂Bi₂₁ oxide", "family": "optical oxide films and glasses", "design": {"base": "Zr", "second": "Bi", "second_percent": 21, "third": "Ti", "third_percent": 22, "fourth": null, "fourth_percent": 0}, "nominal_atomic_percent": {"Bi": 7.25, "O": 65.46, "Ti": 7.6, "Zr": 19.69}, "method": "One cell of this glass, which learned potentials quenched from the melt and DFT then relaxed. One cell's values scatter about the glass's. Springs kept the hot anions from pairing. So fast a quench leaves more disorder than a real glass has, and the composition may really crystallise or unmix. VASP then calculated the cells in r²SCAN+rVV10 at one k-point, without spin. A cell counts as relaxed if no force is over 0.15 eV/Å. A learned potential proposes how the ions follow a strain or a field, and directions in which it slides are pinned. That can leave one cell's modulus a fifth too high. The moduli are Voigt's averages, an upper bound. Neighbours are counted within 1.32 times the cation's usual distance to its three nearest anions, and their means are over the cations. The mean bond length averages each kind of bond's median. The formation energy is from the elements' crystals and molecules, whose runs had their own cutoff and k-meshes, with no correction. The electrons' responses are plain r²SCAN's. ε∞ and the Born charges are from our DFT code, by perturbation theory on a 3×3×3 mesh, and the ions' part of κ from its r²SCAN+rVV10 forces at one k-point. For the charges and the ions' part, our DFT code first relaxed each cell's atoms and volume again, in r²SCAN+rVV10. ε∞, the other values and any relaxed structure shown are of the cells as VASP had relaxed them. The spectrum is VASP's, of independent electrons on a 2×2×2 mesh, with the empty bands raised by HSE06's shift. Tauc's line is fitted where α is 30,000 to 200,000 per cm, and no gap is given where it ends well below the cells' lowest transitions. The index is at 633 nm, from our DFT code's ε∞, with that spectrum's dispersion.", "check_against_measurements": {"summary": "Against measurements on dense films and bulk glasses of oxides and oxynitrides, this method's mean error, and its root-mean-square error in a change, were: density 1% low and 5% (45 cases); Young's modulus 18% low and 21% (29 cases); index 1% high and 3% (34 cases); dielectric constant κ 3% low and 37% (76 cases); Tauc gap 13% low and 23% (31 cases, and 1 with no value). Over amorphous materials of all sorts, they were 1% high and 2% for 50 bond lengths, and 1% high and 13% for 53 coordination numbers. No formation energy or thermal conductivity was compared. Those cases had ε∞, the Born charges and the forces from VASP, so the index and κ with our DFT code's haven't been compared with measurements.", "properties": {"density": {"bar": "met", "least_change_taken_as_resolved": "12%"}, "Young's modulus": {"bar": "missed, with an error in a change of 21% (23% among films), against a bar of 11% and 64% for predicting no change", "least_change_taken_as_resolved": "26%"}, "refractive index": {"bar": "missed, with an error in a change of 4.1% among films, against a bar of 3.5% and 19% for predicting no change", "least_change_taken_as_resolved": "7%"}, "dielectric constant κ": {"bar": "missed, with an error in a change of 37% (45% among films), against a bar of 15% and 90% for predicting no change", "least_change_taken_as_resolved": "57%"}, "Tauc gap": {"bar": "missed, with an error in a change of 23%, against a bar of 9% and 39% for predicting no change", "least_change_taken_as_resolved": "26%"}, "mean bond length": {"bar": "missed, with an error in a change of 2.7% among films, against a bar of 2% and 22% for predicting no change", "least_change_taken_as_resolved": "4%"}, "mean coordination number": {"bar": "missed, with an error in a change of 13% (15% among films), against a bar of 10% and 69% for predicting no change", "least_change_taken_as_resolved": "17%"}}}, "known_limit": "In the comparison with measurements, five of nine films with much La or Zr had a calculated κ of 1.6 to 1.8 times the measured one, though two of LaLuO₃ had a third too little. So a rise in κ that comes from adding either may not be real.", "atoms_in_the_cell": {"Bi": 8, "O": 68, "Ti": 8, "Zr": 20}, "density_g_per_cm3": 6.162, "youngs_modulus_gpa": 111.245, "mean_coordination": 6.25, "mean_bond_length_angstrom": 2.134, "formation_energy_ev_per_atom": -3.135, "static_dielectric_constant": 27.319, "refractive_index": 2.331, "tauc_gap_ev": 3.907, "bulk_modulus_gpa": 91.787, "shear_modulus_gpa": 42.852, "electronic_dielectric_constant": 5.172, "hse06_gap_between_levels_at_gamma_ev": 4.014, "failures": [], "structure_from_the_learned_potential": {"cubic_cell_side_angstrom": 11.042, "positions_angstrom": {"Bi": [[6.359, 5.925, 10.394], [10.801, 3.402, 3.97], [10.16, 5.809, 0.813], [6.05, 9.163, 8.527], [7.938, 3.132, 1.565], [4.37, 8.789, 1.455], [9.906, 8.009, 9.112], [0.417, 9.375, 2.05]], "O": [[4.605, 2.85, 6.328], [10.45, 4.02, 5.977], [7.661, 9.432, 10.029], [8.444, 5.1, 10.533], [2.399, 10.392, 5.562], [2.974, 6.585, 5.012], [6.907, 6.986, 8.58], [1.848, 10.628, 8.455], [4.028, 3.332, 1.14], [3.29, 0.257, 2.75], [7.031, 1.803, 6.588], [7.235, 9.408, 6.827], [4.687, 0.572, 4.909], [1.232, 1.606, 9.963], [6.921, 0.257, 8.559], [1.544, 2.477, 1.451], [8.536, 5.974, 5.329], [8.4, 4.4, 7.74], [2.787, 4.724, 3.228], [9.226, 1.947, 7.613], [9.823, 1.658, 2.042], [6.651, 4.865, 2.026], [5.002, 8.868, 4.471], [7.066, 1.743, 2.953], [3.768, 6.731, 1.706], [0.662, 10.961, 0.526], [2.176, 4.626, 9.82], [6.444, 7.242, 5.788], [9.36, 9.492, 2.298], [9.096, 2.079, 4.771], [9.492, 10.585, 8.67], [1.195, 6.752, 1.219], [6.952, 9.779, 2.752], [7.785, 10.885, 4.853], [2.184, 6.716, 8.257], [7.99, 0.083, 0.775], [3.438, 0.701, 10.834], [4.791, 3.187, 3.654], [6.229, 7.761, 0.56], [9.743, 1.462, 10.179], [0.311, 5.595, 3.982], [4.746, 5.639, 6.626], [9.337, 8.727, 5.185], [8.877, 4.358, 3.092], [7.618, 7.235, 3.231], [0.024, 6.104, 9.88], [4.011, 8.395, 7.017], [4.126, 6.362, 9.879], [10.514, 6.379, 7.289], [0.457, 8.047, 3.964], [5.301, 5.68, 4.065], [7.061, 4.012, 5.347], [0.619, 8.452, 6.427], [2.459, 2.556, 4.68], [4.049, 2.973, 9.112], [1.414, 1.837, 7.046], [9.423, 7.836, 0.21], [0.918, 8.534, 9.522], [5.912, 4.408, 8.441], [10.446, 11.006, 6.399], [10.909, 3.371, 8.667], [10.347, 3.565, 0.265], [7.319, 2.269, 9.818], [2.922, 8.918, 10.881], [4.457, 0.649, 7.84], [2.759, 8.761, 3.084], [2.396, 4.471, 6.919], [10.985, 10.794, 3.677]], "Ti": [[8.786, 3.202, 6.21], [2.1, 10.717, 10.346], [7.338, 5.564, 3.823], [3.584, 10.172, 4.195], [8.204, 0.322, 9.979], [10.986, 1.831, 0.607], [10.934, 9.757, 5.201], [4.562, 7.367, 5.619]], "Zr": [[3.601, 4.395, 5.188], [4.642, 4.987, 2.246], [0.717, 5.004, 8.008], [10.335, 6.813, 5.333], [8.352, 0.11, 6.862], [3.167, 1.215, 6.438], [3.85, 4.958, 8.415], [2.073, 8.736, 7.643], [2.099, 6.9, 10.376], [7.208, 8.828, 4.608], [1.941, 6.719, 3.211], [6.122, 2.038, 4.765], [3.083, 2.223, 2.805], [9.038, 3.419, 9.481], [7.829, 8.98, 1.003], [8.619, 0.253, 3.012], [2.785, 2.755, 10.629], [5.781, 2.091, 8.261], [0.056, 1.182, 8.248], [6.905, 5.577, 6.968]]}}, "structure_relaxed_by_dft": {"cubic_cell_side_angstrom": 11.021, "positions_angstrom": {"Bi": [[6.33, 5.907, 10.382], [10.803, 3.398, 3.955], [10.123, 5.805, 0.82], [6.011, 9.153, 8.507], [7.938, 3.106, 1.53], [4.371, 8.785, 1.452], [9.867, 7.963, 9.06], [0.42, 9.34, 2.037]], "O": [[4.603, 2.83, 6.325], [10.464, 3.994, 5.998], [7.624, 9.435, 10.009], [8.415, 5.119, 10.487], [2.352, 10.352, 5.549], [2.963, 6.562, 5.01], [6.892, 6.984, 8.566], [1.852, 10.597, 8.455], [4.031, 3.317, 1.148], [3.23, 0.228, 2.728], [7.031, 1.814, 6.573], [7.221, 9.395, 6.808], [4.656, 0.563, 4.876], [1.24, 1.61, 9.952], [6.912, 0.264, 8.528], [1.539, 2.478, 1.46], [8.517, 5.947, 5.349], [8.391, 4.393, 7.716], [2.774, 4.698, 3.224], [9.213, 1.945, 7.598], [9.804, 1.687, 2.052], [6.647, 4.857, 2.013], [4.984, 8.849, 4.449], [7.055, 1.732, 2.939], [3.77, 6.715, 1.709], [0.649, 10.953, 0.538], [2.165, 4.617, 9.8], [6.429, 7.244, 5.777], [9.341, 9.464, 2.327], [9.092, 2.07, 4.765], [9.485, 10.553, 8.666], [1.193, 6.704, 1.219], [6.922, 9.758, 2.738], [7.723, 10.899, 4.839], [2.173, 6.686, 8.215], [8.019, 0.098, 0.783], [3.442, 0.71, 10.833], [4.784, 3.171, 3.654], [6.219, 7.758, 0.569], [9.732, 1.466, 10.163], [0.278, 5.599, 3.96], [4.743, 5.634, 6.613], [9.318, 8.739, 5.165], [8.875, 4.344, 3.086], [7.632, 7.203, 3.26], [0.011, 6.078, 9.853], [4.01, 8.383, 7.0], [4.108, 6.375, 9.837], [10.474, 6.363, 7.277], [0.473, 8.054, 3.968], [5.293, 5.668, 4.066], [7.047, 3.998, 5.312], [0.577, 8.432, 6.436], [2.454, 2.536, 4.677], [4.047, 2.972, 9.104], [1.423, 1.829, 7.045], [9.42, 7.849, 0.216], [0.906, 8.491, 9.479], [5.905, 4.408, 8.427], [10.423, 10.996, 6.385], [10.894, 3.351, 8.665], [10.304, 3.568, 0.278], [7.312, 2.274, 9.802], [2.891, 8.905, 10.865], [4.453, 0.638, 7.825], [2.751, 8.727, 3.08], [2.395, 4.446, 6.895], [10.969, 10.79, 3.662]], "Ti": [[8.781, 3.204, 6.196], [2.101, 10.713, 10.34], [7.354, 5.512, 3.812], [3.555, 10.142, 4.18], [8.196, 0.318, 9.955], [10.971, 1.828, 0.607], [10.945, 9.765, 5.188], [4.551, 7.349, 5.597]], "Zr": [[3.616, 4.377, 5.183], [4.64, 4.968, 2.253], [0.707, 4.969, 7.956], [10.308, 6.838, 5.324], [8.333, 0.114, 6.838], [3.156, 1.201, 6.418], [3.832, 4.953, 8.392], [2.062, 8.704, 7.624], [2.078, 6.878, 10.347], [7.192, 8.816, 4.593], [1.942, 6.69, 3.207], [6.127, 2.012, 4.748], [3.083, 2.205, 2.807], [9.023, 3.424, 9.458], [7.825, 8.978, 1.0], [8.621, 0.262, 3.015], [2.786, 2.768, 10.616], [5.771, 2.099, 8.245], [0.059, 1.168, 8.243], [6.894, 5.585, 6.954]]}}, "run_times": ["r²SCAN response to a field in our DFT code, 8 runs (99 to 104 atoms): 29 to 42 s each on one H100.", "r²SCAN+rVV10 relaxation in our DFT code, 4 runs (99 to 104 atoms): 55 to 213 s each on 8 vCPUs (AMD EPYC, Intel Xeon).", "r²SCAN+rVV10 force constants in our DFT code, along moves proposed by the learned potential PET-MAD-S 1.6, 4 runs (99 to 104 atoms): 241 to 423 s each on 8 vCPUs (AMD EPYC, Intel Xeon)."]}